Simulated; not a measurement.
{"formula": "Tl2BaSnSe4", "space_group": "I-42m", "property": "band gap", "method": {"name": "HSE06, without phonons or spin–orbit coupling, but for the values that name the coupling", "program": "dft", "known_error": "In our tests on 56 compounds of Tl, Pb or Bi, HSE06 without spin–orbit coupling missed the measured gap by 0.5 eV on average, and was usually too wide."}, "notes": ["HSE06's band edges were sought on its k-mesh, at points where the ground state's bands lie at or near their edges, and where its own levels pointed to a narrower gap. So a place that symmetry doesn't fix is usually taken from those bands, and is only rough.", "The change that spin–orbit coupling makes to the gap is from HSE06 made self-consistent with it.", "In our tests on 16 gaps under 4 eV, HSE06 with the coupling was 0.2 eV narrower than measured on average, and it can be 1 eV narrower in an ionic crystal.", "Coordinates of k are in the reciprocal axes of the conventional cell."], "values": {"band_gap_eV": 1.36, "gap_type": "indirect", "valence_top_at": "zone-boundary point k = (0, 0, 1)", "conduction_bottom_at": "near k = (0, 0, 0.74)", "least_direct_gap_eV": 1.49, "least_direct_gap_at": "near k = (0, 0, 0.81)", "band_gap_with_spin_orbit_eV": 1.18, "least_direct_gap_with_spin_orbit_eV": 1.31}, "structure": {"cell": {"a": 7.812, "c": 7.887}, "sites": [["Tl", "4c", 0, 0.5, 0], ["Ba", "2a", 0, 0, 0], ["Sn", "2b", 0, 0, 0.5], ["Se", "8i", 0.1891, 0.1891, 0.3116]], "relaxed_in": "r²SCAN+rVV10", "starting_structure": "a calculated one, made by putting other elements into a structure from the Materials Project or the Crystallography Open Database and relaxing it with the learned potential PET-OMat"}, "ground_state": {"method": "r²SCAN+rVV10", "program": "dft", "energy_above_hull_meV_per_atom": 12, "band_gap_eV": 1.08, "band_gap_with_spin_orbit_eV": 0.93, "magnetic_order": "none"}, "notes_on_the_results": {"notes": ["At their nearest, the two edges' k-points lie 0.21 Å⁻¹ apart."]}, "run_times": {"this_property": ["HSE06 single point with band energies, 2 runs (8 atoms, bands at 4 k-points): 16 s (3×3×3 k-mesh) and 26 s (4×4×4 k-mesh) on 16 vCPUs (AMD EPYC).", "HSE06+SOC single point with band energies (8 atoms, 3×3×3 k-mesh, bands at 4 k-points): 4.6 min on 16 vCPUs (Intel Xeon).", "Together these used 85 vCPU-minutes."]}}